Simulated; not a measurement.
{"formula": "NaVIO6", "space_group": "P312", "property": "Bader charges", "method": {"name": "r²SCAN, with Bader's analysis of the density", "program": "our DFT code", "known_error": "In our tests on over 100 crystals, our DFT code's and VASP's mean charges of an element differed by 0.01 e in the median, and by about 0.3 e at most, in perchlorates, where our DFT code's match a calculation with all the electrons."}, "notes": ["A Bader charge is not an oxidation state: in a salt it's usually smaller, and in an alloy it also counts how the atoms share the space.", "Our own script averages the atoms' charges, and gives any maximum of the density on a bond between two like atoms of a non-metal or metalloid to those atoms.", "The values leave out spin–orbit coupling.", "The remaining notes are on the crystal's structure and ground state.", "r²SCAN can choose the wrong magnetic order, or give one to a crystal that really has none."], "caution": "The crystal's structure or ground state is in some doubt; see the notes after the results.", "structure": {"cell": {"a": 5.103, "c": 5.118}, "sites": [["Na", "1a", 0, 0, 0], ["V", "1d", "1/3", "2/3", 0.5], ["I", "1f", "2/3", "1/3", 0.5], ["O", "6l", 0.388, 0.0045, 0.7087]], "relaxed_in": "r²SCAN", "starting_structure": "a calculated one from the Alexandria database"}, "values": {"mean_charges_e": {"Na": 0.91, "V": 2.21, "I": 3.55, "O": -1.11}, "mean_basin_volumes_Å3": {"Na": 9.0, "V": 6.9, "I": 8.8, "O": 15.1}}, "ground_state": {"method": "r²SCAN", "program": "our DFT code", "energy_above_hull_meV_per_atom": 98, "magnetic_order": "antiferromagnetic"}, "notes_on_the_results": {"notes": ["The remaining notes are on the crystal's structure and ground state.", "In its magnetic order, a distortion strains the crystal by up to 0.3% and shifts atoms by up to 0.01 Å, which is averaged out in the structure that is given.", "Without a U, the gap in r²SCAN of a compound with moments on an open d shell can be several times too narrow."]}, "run_times": {"this_property": ["Our DFT code, r²SCAN single point with Bader charges (18 atoms, 256 k-points, spin-polarised): 52 s on 16 vCPUs (Intel Xeon)."]}}